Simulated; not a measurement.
{"formula": "Fe11Ge5", "space_group": "P4/mmm", "property": "orbital make-up of the electronic states", "method": {"name": "r²SCAN, with Löwdin's projections of the states", "program": "our DFT code", "known_error": "In our tests on 61 crystals, our DFT code and VASP agreed within 0.05 eV on a centre and 1 point on a share nine times in ten, but another choice of orbitals often changes a share by 10 to 60% of itself, and typically moves a centre by 0.1 eV, or by 0.3 for an early metal's d and 0.7 for a metal's p."}, "notes": ["Our DFT code projects the states on free atoms' orbitals, made orthogonal by Löwdin's method, and our own script averages over energy, so counts and shares are approximate.", "A shell's centre is the mean energy of the middle 80% of its filled states, over all its element's atoms, and its marks are the means around their 10% and 90% points. Its count includes its share of the bonds, so a formally empty shell has one too.", "Energies are from the Fermi level, and states are counted down to −12 eV, or −17 for Ge 4s and Ge 4p. A shell may have gaps between its marks, so its centre is a mean and needn't be a level. Weight in a distant band can pull a mark far out, and the centre too.", "Densities of states are of both spins, and are converged to about 5%, except beside narrow peaks and in dips. Those at the Fermi level are averaged over about 0.1 eV, so beside a steep edge they take in its tail.", "The rest of the states lies in shells that aren't named, such as most elements' outer s, or in no orbital, as between the atoms. Most metals' empty p shells aren't projected on, so their neighbours' counts and shares take in part of that weight.", "The remaining notes are on the crystal's structure and ground state.", "r²SCAN puts the magnetic metals Cr, Fe and Co too low in energy beside many of their compounds, so one that has been made can seem unstable, most of all where that element is among its competing phases.", "r²SCAN can give a metal moments that are too large, or that the real one lacks, and can choose the wrong order."], "structure": {"cell": {"a": 5.215, "c": 7.402}, "sites": [["Fe", "1a", 0, 0, 0], ["Fe", "2e", 0, 0.5, 0.5], ["Fe", "8r", 0.2499, 0.2499, 0.2513], ["Ge", "1b", 0, 0, 0.5], ["Ge", "1c", 0.5, 0.5, 0], ["Ge", "1d", 0.5, 0.5, 0.5], ["Ge", "2f", 0, 0.5, 0]], "relaxed_in": "r²SCAN", "starting_structure": "a guess, made by putting other elements into another crystal's structure, and relaxing or resizing it with learned potentials"}, "values": {"filled_shells": {"Fe 3d": {"electrons_per_atom": 6.8, "centre_eV": -2.86, "lower_mark_eV": -4.9, "upper_mark_eV": -0.9}, "Ge 4s": {"electrons_per_atom": 1.5, "centre_eV": -9.78, "lower_mark_eV": -12.6, "upper_mark_eV": -3.6}, "Ge 4p": {"electrons_per_atom": 3.2, "centre_eV": -4.7, "lower_mark_eV": -8.3, "upper_mark_eV": -1.3}}, "states_at_the_fermi_level_per_eV_per_atom": 0.39, "mean_states_per_eV_per_atom_in_ranges_from_the_fermi_level": {"−1.5 to 0 eV": 0.71, "−0.3 to 0 eV": 0.59, "0 to 0.3 eV": 0.39, "0 to 1.5 eV": 0.77}, "shares_at_the_fermi_level_percent": {"Fe 3d": 70, "Ge 4p": 17, "Ge 4s": 4, "the rest": 10}, "states_at_the_fermi_level_per_eV_per_atom_of_its_element": {"Fe 3d": 0.4, "Ge 4s": 0.044, "Ge 4p": 0.21}}, "ground_state": {"method": "r²SCAN", "program": "our DFT code", "energy_above_hull_meV_per_atom": 113, "magnetic_order": "ferromagnetic"}, "notes_on_the_results": {"notes": ["Within 1.5 eV of the Fermi level the density of states, per eV and atom and averaged over about 0.1 eV, is highest (1.08) at +1.35 eV. Within 1.5 eV of the Fermi level it is lowest (0.37) at +0.05 eV.", "The remaining notes are on the crystal's structure and ground state.", "The crystal's relaxation began in space group Pm-3m with 16 atoms in the primitive cell, and didn't keep that symmetry."]}, "run_times": {"this_property": ["Our DFT code, r²SCAN single point with density of states (32 atoms, 147 k-points, 845-point k-mesh for the density of states, spin-polarised): 3.0 min on 16 vCPUs (AMD EPYC)."]}}